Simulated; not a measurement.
{"material": "MnSi on AlN(000-1)", "family": "contacts to nitride semiconductors", "design": {"semiconductor": "AlN", "face": "(000-1)", "contact": "MnSi"}, "name": "MnSi on AlN(000-1)", "semiconductor": "AlN", "semiconductor_face": "(000-1)", "contact": "MnSi", "contact_structure": "FeSi type", "contact_space_group": "P2_13", "spin": "collinear, started from parallel moments", "terminating_element": null, "segregated_element": null, "method": "Periodic cells of alternating semiconductor and contact, each with two interfaces and its own orientation of the contact, which takes the strain. The learned potential PET-MAD chose each cell's endings and arrangement. Our DFT code then relaxed all but the semiconductor's middle in r²SCAN (PAW, 480 eV). That build's own runs of the bulk crystals set its energies and levels against tables of the crystals' lattices, energies of formation and HSE06 band edges. Those tables and the comparison with measurements were made beforehand, with older builds of our DFT code. A barrier joins r²SCAN's Fermi level to the bulk's HSE06 band edges through the electrostatic potential in that middle, with spin–orbit coupling in the valence edge. It is the named face's, and the interface energy is the mean of that face's and the opposite one's. The interface energy is against the bulk semiconductor and the strained contact, whose strain energy is the learned potential's, at the chemical potentials given, which are in the middle of any range that is left free, and against the pure element for any added atoms. That with no reservoir has each cell at the potentials that favour it least, of those that the two crystals allow. A relaxation has settled once its forces are under 0.12 eV/Å and the next step promises under 0.03 eV, or once they are under 0.35 eV/Å and two steps have gained under 0.03 eV.", "check_against_measurements": {"summary": "This method failed its comparison with measurements on such contacts. Against published electron barriers of 13 contacts on GaN and AlN, it was 1.16 eV off (root mean square), though studies of n-type and p-type layers differ by more than that among themselves. Within one study, the difference between two contacts was 1.00 eV off, which is worse than the 0.42 eV of predicting none. AlGaN₂, BN, most compounds and interface energies are unchecked. That comparison came before the search was made to favour stoichiometric faces, and a rerun of most of its cases was still worse than predicting none. The calculated gaps of GaN and AlN are 3.15 and 5.61 eV, against a measured 3.43 (Liu et al., MRS Proceedings) and 6.02 (Physical Review B 82, 075208, 2010). So these values are this method's, and aren't known to be a real contact's.", "properties": {}}, "notes": ["with one cell, the barrier is that of the arrangement found, and another search could give a different one", "on this polar face the barrier is rough, as the potential's slope in the semiconductor's middle is followed in a straight line to the face", "manganese's chemical potential is against its body-centred cubic crystal with parallel spins, and not the real α-Mn", "every interface is clean and at 0 K; the search lets the outer 3 to 4 Å of each crystal mix, which for a reactive metal can take up most or all of the contact, as that may be only 11 Å thick", "the search is short and can miss the lowest arrangement, and the barriers have no image lowering or band bending", "the k-mesh is shifted to leave out the zone's centre, so states at a band's very edge aren't sampled; a negative barrier means that the Fermi level lies in the band, and its size is rough", "VASP supplied the band edges' small steps from the k-mesh to the true extrema, and the spin–orbit shift", "in choosing the cells, any more or less N than a stoichiometric face has was priced at whichever end of the semiconductor's range of chemical potentials favours it least", "the search could add or remove outer atoms, so the element that meets the contact needn't be the one that usually ends this face"], "electron_barrier_eV": 2.02, "hole_barrier_eV": 3.59, "hse06_band_gap_eV": 5.61, "interface_energy_J_per_m2": null, "interface_energy_with_no_reservoir_J_per_m2": null, "values_are": "means over the cells", "cells_without_a_result": 0, "barrier_standard_error_eV": 0.27, "barrier_standard_error_is": "from the 0.27 eV by which such a contact's cells usually scatter", "chemical_potentials_against_the_elements_eV": {"Al": -1.63, "N": -1.63, "Mn": -0.46, "Si": -0.46}, "cells": [{"contact_face": "(111)", "contact_strains_percent": [-3.6, -3.6], "area_angstrom2": 33.4, "formula": "Al36Mn20N36Si19", "electron_barrier_eV": 2.02, "hole_barrier_eV": 3.59, "interface_energy_J_per_m2": null, "rough_electron_barrier_at_the_opposite_face_eV": 2.24, "k_mesh": [6, 6, 1], "largest_force_eV_per_angstrom": 0.216, "relaxation_settled": true, "thickest_mixed_layer_angstrom": 0.0, "contact_atoms": 39, "contact_atoms_over_3.6_angstrom_from_the_semiconductors": 26, "structure_from_the_learned_potential": {"lattice_angstrom": [[6.212, -0.0, 0.0], [3.106, 5.38, 0.0], [1.59, 2.627, 35.518]], "species": ["Mn", "Mn", "Mn", "Si", "Mn", "Si", "Si", "Si", "Mn", "Mn", "Mn", "Al", "Al", "Al", "Al", "N", "N", "N", "N", "Al", "Al", "Al", "Al", "N", "N", "N", "N", "Al", "Al", "Al", "Al", "N", "N", "N", "N", "Al", "Al", "Al", "Al", "N", "N", "N", "N", "Al", "Al", "Al", "Al", "N", "N", "N", "N", "Al", "Al", "Al", "Al", "N", "N", "N", "N", "Al", "Al", "Al", "Al", "N", "N", "N", "N", "Al", "Al", "Al", "Al", "N", "N", "N", "N", "Al", "Al", "Al", "Al", "N", "N", "N", "N", "Si", "Si", "Si", "Mn", "Mn", "Mn", "Mn", "Si", "Mn", "Si", "Si", "Si", "Mn", "Mn", "Mn", "Si", "Mn", "Si", "Si", "Si", "Mn", "Mn", "Mn", "Si", "Mn", "Si", "Si", "Si"], "cartesian_positions_angstrom": [[6.92, 2.217, -14.593], [4.679, 3.691, -14.594], [7.076, 4.892, -14.595], [0.011, 0.018, -13.8], [3.118, 1.815, -13.327], [5.627, 4.987, -12.747], [5.329, 2.391, -12.747], [7.709, 3.423, -12.74], [3.677, 3.926, -12.122], [4.676, 0.258, -12.106], [0.996, 1.225, -12.101], [6.14, 5.327, -10.253], [4.743, 2.653, -10.256], [7.757, 2.78, -10.247], [3.109, 5.376, -10.14], [1.547, 0.958, -9.7], [4.61, 0.859, -9.704], [3.166, 3.559, -9.698], [6.212, 3.587, -9.573], [1.553, 0.923, -7.743], [4.637, 0.883, -7.746], [3.13, 3.573, -7.742], [6.212, 3.586, -7.7], [3.106, 5.379, -7.216], [1.571, 2.701, -7.172], [3.088, 0.01, -7.172], [4.661, 2.667, -7.172], [0.001, -0.0, -5.269], [7.772, 2.692, -5.254], [6.207, 5.384, -5.254], [4.659, 2.682, -5.254], [4.66, 0.89, -4.692], [6.212, 3.586, -4.697], [1.548, 0.898, -4.693], [3.11, 3.589, -4.693], [4.659, 0.897, -2.781], [6.212, 3.586, -2.781], [1.553, 0.897, -2.781], [3.106, 3.586, -2.781], [0.0, 0.0, -2.193], [7.765, 2.69, -2.193], [6.212, 5.38, -2.193], [4.659, 2.69, -2.193], [0.0, 0.0, -0.294], [7.765, 2.69, -0.294], [6.212, 5.38, -0.294], [4.659, 2.69, -0.294], [4.659, 0.897, 0.294], [6.212, 3.586, 0.294], [1.553, 0.897, 0.294], [3.106, 3.586, 0.294], [4.659, 0.897, 2.193], [6.212, 3.586, 2.193], [1.553, 0.897, 2.193], [3.106, 3.586, 2.193], [0.0, 0.0, 2.781], [7.765, 2.69, 2.781], [6.212, 5.38, 2.781], [4.659, 2.69, 2.781], [-0.003, -0.003, 4.675], [7.766, 2.69, 4.663], [6.213, 5.384, 4.673], [4.663, 2.688, 4.673], [4.658, 0.897, 5.294], [6.219, 3.589, 5.282], [1.548, 0.902, 5.278], [3.105, 3.577, 5.282], [1.535, 0.905, 7.154], [3.109, 3.566, 7.163], [6.225, 3.597, 7.162], [4.66, 0.9, 7.184], [3.11, 5.352, 7.762], [3.077, 0.014, 7.777], [4.686, 2.708, 7.784], [7.762, 2.687, 7.84], [3.105, 5.271, 9.622], [3.035, 0.052, 9.638], [4.728, 2.74, 9.659], [1.57, 2.695, 9.749], [4.671, 0.887, 10.054], [3.169, 3.505, 10.325], [1.428, 0.877, 10.356], [6.271, 3.702, 10.358], [4.679, 0.901, 11.772], [1.072, 0.745, 12.198], [6.387, 4.017, 12.202], [3.472, 3.172, 12.301], [8.623, 4.768, 13.214], [3.092, 0.861, 13.272], [5.566, 2.194, 13.291], [1.612, 2.611, 13.834], [4.752, 4.425, 14.089], [6.279, 0.616, 15.033], [6.862, 4.994, 15.069], [4.092, 2.307, 15.025], [2.252, 1.261, 15.757], [6.295, 2.758, 15.724], [2.467, 3.896, 15.731], [4.713, 4.43, 16.504], [4.714, 0.85, 16.924], [3.152, 2.413, 17.584], [6.85, 1.42, 17.58], [7.24, 4.092, 17.582], [5.392, 3.058, 18.324], [3.176, 4.532, 18.324], [2.456, 0.331, 18.331], [4.71, 0.848, 19.172], [1.603, 2.641, 19.47], [6.249, 4.213, 20.172], [3.749, 3.214, 20.172], [1.022, 0.5, 20.174]]}, "structure_relaxed_in_r2scan": {"lattice_angstrom": [[6.212, 0.0, 0.0], [3.106, 5.38, 0.0], [1.604, 2.528, 36.276]], "species": ["Mn", "Mn", "Mn", "Si", "Mn", "Si", "Si", "Si", "Mn", "Mn", "Mn", "Al", "Al", "Al", "Al", "N", "N", "N", "N", "Al", "Al", "Al", "Al", "N", "N", "N", "N", "Al", "Al", "Al", "Al", "N", "N", "N", "N", "Al", "Al", "Al", "Al", "N", "N", "N", "N", "Al", "Al", "Al", "Al", "N", "N", "N", "N", "Al", "Al", "Al", "Al", "N", "N", "N", "N", "Al", "Al", "Al", "Al", "N", "N", "N", "N", "Al", "Al", "Al", "Al", "N", "N", "N", "N", "Al", "Al", "Al", "Al", "N", "N", "N", "N", "Si", "Si", "Si", "Mn", "Mn", "Mn", "Mn", "Si", "Mn", "Si", "Si", "Si", "Mn", "Mn", "Mn", "Si", "Mn", "Si", "Si", "Si", "Mn", "Mn", "Mn", "Si", "Mn", "Si", "Si", "Si"], "cartesian_positions_angstrom": [[6.893, 2.231, -14.933], [4.707, 3.696, -14.931], [7.07, 4.852, -14.929], [0.013, 0.008, -14.2], [3.116, 1.803, -13.809], [5.675, 5.007, -12.982], [5.272, 2.413, -12.982], [7.718, 3.357, -12.978], [3.676, 3.99, -12.39], [4.732, 0.221, -12.387], [0.938, 1.187, -12.382], [6.181, 5.352, -10.297], [4.698, 2.679, -10.299], [7.756, 2.731, -10.294], [3.108, 5.379, -10.242], [1.564, 0.925, -9.666], [4.63, 0.892, -9.67], [3.124, 3.563, -9.664], [6.212, 3.588, -9.638], [1.557, 0.91, -7.762], [4.646, 0.894, -7.764], [3.115, 3.577, -7.761], [6.212, 3.587, -7.753], [3.106, 5.38, -7.186], [1.556, 2.696, -7.162], [3.099, 0.001, -7.163], [4.662, 2.684, -7.163], [-0.0, 0.0, -5.278], [7.766, 2.692, -5.267], [6.21, 5.38, -5.268], [4.66, 2.688, -5.268], [4.66, 0.894, -4.679], [6.212, 3.587, -4.677], [1.55, 0.897, -4.679], [3.108, 3.589, -4.68], [4.659, 0.897, -2.781], [6.212, 3.586, -2.781], [1.553, 0.897, -2.781], [3.106, 3.586, -2.781], [0.0, 0.0, -2.193], [7.765, 2.69, -2.193], [6.212, 5.38, -2.193], [4.659, 2.69, -2.193], [0.0, 0.0, -0.294], [7.765, 2.69, -0.294], [6.212, 5.38, -0.294], [4.659, 2.69, -0.294], [4.659, 0.897, 0.294], [6.212, 3.586, 0.294], [1.553, 0.897, 0.294], [3.106, 3.586, 0.294], [4.659, 0.897, 2.193], [6.212, 3.586, 2.193], [1.553, 0.897, 2.193], [3.106, 3.586, 2.193], [0.0, 0.0, 2.781], [7.765, 2.69, 2.781], [6.212, 5.38, 2.781], [4.659, 2.69, 2.781], [-0.004, -0.006, 4.687], [7.766, 2.691, 4.675], [6.212, 5.384, 4.677], [4.662, 2.688, 4.685], [4.656, 0.895, 5.279], [6.218, 3.592, 5.265], [1.55, 0.899, 5.262], [3.106, 3.576, 5.275], [1.536, 0.902, 7.156], [3.11, 3.565, 7.182], [6.226, 3.599, 7.159], [4.659, 0.894, 7.187], [3.11, 5.359, 7.732], [3.077, 0.013, 7.772], [4.696, 2.698, 7.744], [7.753, 2.682, 7.792], [3.109, 5.29, 9.618], [3.038, 0.045, 9.676], [4.732, 2.73, 9.637], [1.556, 2.696, 9.722], [4.674, 0.889, 10.059], [3.157, 3.515, 10.174], [1.441, 0.89, 10.334], [6.263, 3.681, 10.353], [4.716, 0.877, 11.804], [1.104, 0.749, 12.235], [6.422, 3.959, 12.257], [3.48, 3.109, 12.174], [8.594, 4.797, 13.321], [3.15, 0.731, 13.353], [5.61, 2.146, 13.41], [1.653, 2.546, 13.955], [4.703, 4.372, 14.262], [6.253, 0.526, 15.21], [6.877, 4.902, 15.207], [4.077, 2.182, 15.108], [2.281, 1.166, 15.977], [6.304, 2.636, 15.943], [2.454, 3.799, 15.975], [4.713, 4.327, 16.723], [4.723, 0.754, 17.16], [3.15, 2.313, 17.806], [6.875, 1.31, 17.81], [7.242, 3.984, 17.814], [5.387, 2.968, 18.584], [3.2, 4.426, 18.592], [2.456, 0.212, 18.589], [4.712, 0.74, 19.468], [1.614, 2.542, 19.77], [6.242, 4.116, 20.478], [3.774, 3.115, 20.479], [1.04, 0.378, 20.478]]}}], "notes_on_the_results": {"why_null": "Values of interface_energy_J_per_m2 and interface_energy_with_no_reservoir_J_per_m2 that aren't known to be sound are left out.", "notes": ["in the cell the relaxation counts as settled only because its last two steps gained under 0.03 eV, so its energy could fall further", "the search could add or remove atoms at the chemical potentials given, as if from a reservoir", "the learned potential has no spin; in r²SCAN the moments were started parallel, and some may have turned over; no other start was tried, though another order may lie lower, and the real crystal may be antiferromagnetic or nonmagnetic"]}, "run_times": ["structure search with the learned potential PET-MAD (111 atoms): 926 s on 16 vCPUs (AMD EPYC).", "r²SCAN relaxation in our DFT code (111 atoms): 4,773 s on 16 vCPUs (Intel Xeon).", "r²SCAN relaxation of a contact's cell in our DFT code (111 atoms): 978 s on 32 vCPUs (Intel Xeon).", "r²SCAN single point of a contact's cell in our DFT code (111 atoms): 277 s on 60 vCPUs (AMD EPYC).", "r²SCAN single point of the bulk semiconductor in our DFT code (4 atoms): 5 s on 16 vCPUs (Intel Xeon).", "r²SCAN single points of the bulk references in our DFT code, 3 runs (1 to 8 atoms): 5 to 9 s each on 8 vCPUs (AMD EPYC, Intel Xeon).", "r²SCAN single points of the bulk references in our DFT code, 3 runs (1 to 2 atoms): 4 to 7 s each on 16 vCPUs (AMD EPYC)."]}